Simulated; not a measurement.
{"material": "amorphous Nb₇₈La₂₂ oxide", "nominal_atomic_percent": {"La": 6.71, "Nb": 23.78, "O": 69.51}, "how_its_cells_were_made": "The learned potential PET-MAD-S 1.6 cooled 6 melts of about 98 atoms (starting temperature 3300 to 3900 K) at 72 to 86 K/ps, with its pressure corrected to DFT's, to 45% of their starting temperature, and then to 300 K in a few ps. VASP, in r²SCAN+rVV10 without spin, then relaxed each glass's atoms and volume at 0 K. Springs kept the hot anions from pairing. So fast a quench leaves more disorder than a real glass has, and the composition may really crystallise or unmix.", "cell": "Number 5 of 6. One cell's values scatter about the glass's.", "atoms_in_the_cell": {"La": 7, "Nb": 23, "O": 68}, "structure": {"method": "A learned potential's quench, last relaxed in r²SCAN+rVV10 by our DFT code.", "cubic_cell_side_angstrom": 11.47, "positions_angstrom": {"La": [[10.35, 4.08, 2.64], [5.07, 0.71, 8.34], [10.58, 9.45, 5.39], [6.57, 5.66, 8.93], [10.86, 7.86, 8.66], [3.06, 9.65, 5.18], [4.55, 0.37, 2.09]], "Nb": [[11.16, 2.18, 7.85], [8.03, 0.18, 11.27], [9.6, 2.95, 10.81], [10.31, 9.41, 1.42], [6.43, 2.7, 11.33], [6.74, 5.65, 2.17], [4.2, 8.78, 9.7], [0.9, 1.33, 1.3], [1.65, 6.43, 0.21], [3.42, 3.21, 10.65], [1.74, 10.48, 8.31], [8.62, 3.27, 6.32], [1.54, 9.93, 11.43], [1.52, 6.62, 3.4], [4.25, 8.32, 1.48], [10.68, 5.55, 5.77], [7.58, 9.59, 8.23], [8.94, 6.28, 11.36], [4.68, 5.87, 5.23], [1.92, 4.0, 5.83], [0.71, 1.3, 4.43], [4.27, 1.96, 4.96], [7.34, 0.29, 5.19]], "O": [[10.29, 4.18, 7.07], [2.37, 11.32, 0.95], [6.08, 5.46, 3.99], [1.0, 5.65, 6.44], [10.92, 3.15, 9.47], [6.45, 0.64, 0.75], [3.45, 2.35, 9.08], [7.13, 6.22, 0.09], [9.05, 6.46, 9.55], [2.84, 10.61, 9.99], [0.93, 10.96, 4.61], [0.36, 6.67, 10.46], [3.86, 9.51, 2.77], [6.35, 4.03, 1.45], [0.75, 5.65, 1.7], [7.97, 2.09, 4.97], [11.02, 1.5, 2.95], [1.28, 3.22, 7.41], [1.92, 2.33, 0.01], [9.56, 8.02, 0.38], [6.69, 1.47, 9.89], [7.99, 3.85, 10.26], [7.29, 4.09, 7.16], [9.94, 4.74, 0.32], [2.83, 6.96, 1.96], [9.23, 1.94, 7.59], [5.43, 9.91, 8.85], [1.99, 1.71, 2.74], [4.28, 7.62, 4.95], [2.31, 2.05, 5.38], [7.8, 10.21, 10.05], [0.45, 9.71, 9.89], [0.57, 0.6, 8.36], [11.45, 11.02, 0.8], [5.63, 1.48, 6.17], [7.15, 7.87, 8.05], [2.69, 5.06, 10.98], [6.38, 11.25, 3.79], [0.78, 9.38, 7.11], [11.09, 1.64, 5.89], [0.67, 8.59, 1.1], [0.59, 3.72, 4.53], [3.88, 3.91, 5.75], [10.14, 8.97, 3.11], [8.55, 5.8, 2.27], [8.22, 2.22, 0.66], [2.75, 8.21, 11.3], [1.38, 8.22, 4.2], [9.27, 4.49, 4.84], [9.38, 9.51, 7.75], [11.19, 6.1, 3.93], [5.69, 7.29, 2.0], [5.24, 5.95, 6.91], [4.9, 7.14, 9.82], [2.68, 5.56, 4.43], [6.9, 10.82, 6.9], [10.11, 7.16, 6.42], [3.79, 0.23, 4.4], [9.47, 1.05, 10.35], [4.89, 2.43, 3.37], [10.96, 2.56, 0.75], [4.85, 9.47, 0.17], [2.83, 8.64, 8.43], [3.09, 11.13, 7.22], [5.3, 3.98, 10.3], [8.86, 10.65, 1.15], [8.93, 10.9, 5.0], [4.53, 2.21, 0.37]]}}, "density": {"method": "The volume that VASP's r²SCAN+rVV10 gave after the learned potential's quench.", "known_error": "It was 4% from the measured density (root mean square) in 45 oxide glasses and dense films.", "g_per_cm3": 4.62}, "thermal_conductivity": {"method": "Calculated by the harmonic theory of Allen and Feldman, in r²SCAN+rVV10 without spin, by our plane-wave PAW DFT code. That relaxed the cell's atoms again at its volume, to 0.003 eV/Å, and found its force constants by perturbation theory, at 500 eV and Γ. They were interpolated to 4×4×4 wavevectors, with the long-ranged forces of the Born charges. A mode's diffusivity sums its couplings to the others by the heat flux, and we gave that sum's delta function a Gaussian's standard deviation of 1 meV, which is four spacings of the lower half of the modes. The modes have Bose–Einstein statistics, and the structure is frozen at every temperature. Anharmonicity, the long free paths of sound waves, any electrons' heat and a film's interfaces are left out.", "known_error": "It usually reads low, and it failed its check on films. For about 55 bulk oxide glasses at room temperature, it gave a median 0.8 of the measured value, and 0.65 to 1.1 for eight in ten. About a quarter of those were measured as diffusivities, which we multiplied by our own heat capacities. For 19 oxide and nitride films the median was 0.8 too, but that range was 0.5 to 1.6, and it predicted the changes between one laboratory's films no better than assuming none. In–Zn and In–Ga–Zn oxides read 0.45 to 0.75, and no oxide of Hf or Zr could be checked. Other temperatures are nearly unchecked, and the cold values can be much lower still, as Si₃N₄'s was at 100 K.", "cautions": ["Some of these results are doubtful; see the notes after them."], "at_300_k_w_per_m_k": 0.624, "along_x_y_and_z_at_300_k_w_per_m_k": [0.634, 0.656, 0.581], "by_temperature_w_per_m_k": {"100 K": 0.344, "150 K": 0.451, "200 K": 0.526, "250 K": 0.582, "300 K": 0.624, "400 K": 0.679, "500 K": 0.712, "600 K": 0.733}, "notes_on_the_results": {"cautions": ["In this cell, some interpolated modes away from Γ are imaginary, and are left out."]}}, "dielectric_response": {"method": "Perturbation theory in r²SCAN+rVV10 by our DFT code, on a shifted 2×2×2 mesh, with the ions' part from the harmonic modes at Γ. One soft mode can dominate that part in a cell.", "known_error": "These weren't themselves checked against measurements. In 356 oxide cells both constants were a median 2% above those of a method in VASP, whose static constant erred by about 25% against measured oxides. That one was 1.6 to 1.8 times too high for five of nine films with much La or Zr, and only 0.4 to 0.6 of the four highest measured constants, those of Nb₂O₅, SrTa₂O₆, LaLuO₃ and a bismuth borate.", "electronic_dielectric_constant": 4.11, "static_dielectric_constant": 17.9, "mean_born_charges_e": {"La": 4.74, "Nb": 5.5, "O": -2.35}}, "run_times": ["r²SCAN+rVV10 relaxation, perturbation theory with a field and Allen–Feldman sums in our DFT code (98 atoms): 551 s on 16 vCPUs (AMD EPYC)."]}